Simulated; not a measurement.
{"formula": "Mg3ZnIn2", "space_group": "Ibam", "property": "plasma frequency and Fermi velocity", "method": {"name": "r²SCAN", "program": "The DFT code and BoltzTraP2 26.3.1", "known_error": "In our tests on 28 metals, its plasma frequencies missed the measured ones by 13% in the median and were mostly too high, most of all in the magnets Fe and FeSn, at 1.7 and 2.6 times the measured."}, "notes": ["BoltzTraP2 interpolated the bands from 2325 irreducible k-points. The sums over the Fermi surface are at 300 K, without spin–orbit coupling. The plasma frequency is Drude's, unscreened. All electrons are taken to have one mean free path λ, which isn't calculated. Correlations that make electrons heavier are left out."], "caution": "The crystal's structure or ground state is in some doubt; see the notes after the results.", "structure": {"cell": {"a": 5.955, "b": 14.783, "c": 6.065}, "sites": [["Mg", "4a", 0, 0, 0.25], ["Mg", "8j", 0.2373, 0.172, 0], ["Zn", "4b", 0.5, 0, 0.25], ["In", "8j", 0.233, 0.3683, 0]], "relaxed_in": "r²SCAN", "starting_structure": "a calculated one from the Alexandria database"}, "values": {"plasma_frequency_eV": 5.96, "rms_fermi_velocity_1e5_m_per_s": 9.77, "resistivity_times_mean_free_path_1e-16_ohm_m2": 14.5, "lowest_plasma_frequency_eV": 4.74, "highest_plasma_frequency_eV": 6.58, "resistivity_times_mean_free_path_along_best_axis_1e-16_ohm_m2": 12.6, "resistivity_times_mean_free_path_along_worst_axis_1e-16_ohm_m2": 19.7}, "ground_state": {"method": "r²SCAN", "program": "dft", "energy_above_hull_meV_per_atom": 91, "magnetic_order": "none"}, "notes_on_the_results": {"notes": ["The plasma frequency is 6.58 eV along c, 6.40 along a and 4.74 along b, with a root mean square of 5.96. On their own k-mesh, these sums have 0.32 states per eV and atom at the Fermi level.", "The resistivity times λ is 12.6 × 10⁻¹⁶ Ω m² along c, 13.1 along a and 19.7 along b, with a harmonic mean of 14.5.", "The remaining notes are on the crystal's structure and ground state.", "Another structure of this formula, one from Alexandria in space group P4/mmm, lies 54 meV per atom below the crystal."]}, "run_times": {"this_property": ["r²SCAN single point with band energies, 10 runs (12 atoms, 160 k-points): from 10 s (bands at 54 k-points) to 58 s (bands at 1,162 k-points) on 16 vCPUs (Intel Xeon), summing to 6.0 min.", "BoltzTraP2, band interpolation and Boltzmann transport, 5 runs (12 atoms): from 10 s (7 bands, 54 irreducible k-points) to 35 s (8 bands, 2,325 irreducible k-points) on 4 vCPUs (Intel Xeon), summing to 87 s.", "Together these used 1.7 vCPU-hours."]}}